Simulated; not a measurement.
{"step": "CH3OH* → CH2OH* + H*", "covered_by": "(Cp)*, 3 in the cell, or 1.8 a nm²", "abbreviations": {"Cp": "cyclopentadienyl, C5H5"}, "face": "Ru(10-15)", "about": "Part of a network of reactions for the thermal atomic layer deposition of Ru on itself. The slab was cut from the crystal at rev-vdW-DF2's lattice (a = 2.711, c = 4.276 Å), and is 7.2 Å thick, with its lowest 50% of atoms held. It has narrow (0001) terraces, between steps of both close-packed sorts. In rev-vdW-DF2's tests of this slab with Cl, CO and an adatom, a finer k-mesh than the energies' moved an energy of adsorption by up to 0.01 eV (0.6%), a wider cell (where the site was the same) by 0.01 eV (0.6%), and more held layers by 0.13 eV (7.0%), where the percentages are of those energies' mean size.", "method": "Plane-wave PAW DFT in our DFT code. rev-vdW-DF2 made the structures and vibrations, from starts that learned potentials proposed, and r²SCAN+rVV10, optB88-vdW and RPBE are single points on those structures. optB88-vdW is close kin to rev-vdW-DF2, so their agreement shows little. RPBE has no dispersion, so it binds large fragments too weakly, to the slab and to each other. A star marks what is adsorbed. Energies are electronic, with no zero-point energy unless they say so. PET-MAD ran with D3 dispersion. The slab is Ru100, with its lowest 50 atoms held, in a cell of 1.69 nm² by 25 Å, with a dipole correction. Its k-mesh is 2×2 shifted for structures and 2×2 shifted for energies, which are extrapolated from a Gaussian smearing of 0.2 eV. Each energy had a search for lower electronic states. rev-vdW-DF2's also tested for a magnet, and the other methods have spin only where it found one. In a bond or a structure the slab's atoms are marked (s) and the layer's (l), and z is from the slab's highest atom under the layer alone. Atoms count as bonded within 1.22 times the sum of their covalent radii plus 0.1 Å, and hollows of different stacking aren't told apart. Wavenumbers are with the slab held still, so by the reduced mass the stretch of a bond to one of its atoms is too low, by up to about half where that atom is much the lighter. The layer is held still too, so the stretch of a heavy atom's bond to one of its light atoms can be several times too low. The layer's copies are spectators, and whatever the equation names is added to them. Every structure has that same count, which stay whole on the slab but are arranged anew, and its energy is taken against the layer alone, as its own search arranged it, which needn't be the lowest way. What is added can squeeze the spectators into the rest of a small cell, which can cost more than on a wide face at this coverage. Only a metal atom that is added, bare or in a complex, may bond to spectators, and not if one of its ligands is their like. Any other bond to one counts as another species, and so as another step. Whether such a layer would form, or last at a process's temperature, isn't tested here. Each reactant and product is at its lowest found, in a cell of its own with the whole layer.", "the_layer_alone_in_rev-vdW-DF2": {"copies_by_their_bonds": {"C to 1 Ru (×4); C to 2 Ru": 2, "C to 1 Ru (×5)": 1}}, "search": "The learned potential PET-MAD began 18 scans and 40 guesses with the bonds half made, tried tops in 64 further arrangements of the spectators, and refined the lowest. DFT tried 3 of its lowest paths, and a lower one may exist. Moves between sites, of the spectators too, are taken to be faster than the step.", "known_errors": ["Against 15 barriers of small molecules on Ru, Rh, Ir and NiAl, derived from measurements (three are those of functionals that match molecular beams, one of them RPBE), the mean absolute error was 0.41 eV (46% of the mean size) in rev-vdW-DF2, 0.50 (55%) in r²SCAN+rVV10, 0.35 (39%) in optB88-vdW and 0.16 (18%) in RPBE. On average rev-vdW-DF2 put the 7 from the gas 0.56 eV (77%) too low, the 5 splittings on the surface 0.29 eV (31%) too low and the 3 recombinations 0.28 eV (22%) too high. In rev-vdW-DF2, 29 differences between them of over 0.2 eV (0.87 on average) were 58% off, and 86% had the right sign. So rev-vdW-DF2 missed our pass mark (0.2 eV and 25%, with differences under 50% off and 85% right in sign). RPBE met it. Trends between faces are barely tested. No measured case had a halogen, a precursor or a large ligand, or was on Mo or a silicide.", "That check is of clean faces. Among spectators only two values were checked, water's binding among O on Ru and CO's barrier to burning among O on Rh (with 0.44 of a layer, against the measured 0.5), and the mean absolute error was 0.18 eV (20% of the mean size) in rev-vdW-DF2, 0.33 (37%) in r²SCAN+rVV10, 0.18 (21%) in optB88-vdW and 0.27 (30%) in RPBE. These are too few for a pass.", "A lower arrangement may exist. A fragment that is no step's reactant has seldom had such a start.", "Of 161 random states and tops on covered faces, a search twice as long from another seed found one lower by over 0.1 eV for 29 (18%), by 1.12 eV at most, and only a higher one for 25. It found one for 1 of the 2 that had none.", "In 14 random cases with no spin in the narrower cells, VASP's r²SCAN+rVV10 gave the saddles' heights over their two ends within 0.008 eV of this program's on average (1.0% of their mean size), and 0.04 eV at worst."], "outcome": "The top is a saddle that was converged on DFT's forces, with a negative curvature along its mode. DFT relaxations from its two sides gave the structures before and after it. Those could stop at 0.05 eV/Å, so either may be a shelf and no true minimum.", "top_above_the_reactants_eV": {"covered": {"rev-vdW-DF2": 0.68, "r²SCAN+rVV10": 0.6, "optB88-vdW": 0.8, "RPBE": 0.75, "range": "0.20 eV, 28% of their mean size (0.20 eV without RPBE)"}, "clean": {"rev-vdW-DF2": 0.41, "r²SCAN+rVV10": 0.39, "optB88-vdW": 0.52, "RPBE": 0.63}}, "top_above_the_free_molecule_eV": {"covered": {"rev-vdW-DF2": -0.13, "r²SCAN+rVV10": -0.33, "optB88-vdW": -0.06, "RPBE": 0.6, "range": "0.93 eV, 332% of their mean size (0.27 eV without RPBE)", "signs": "differ, but only by RPBE's"}, "clean": {"rev-vdW-DF2": -0.61, "r²SCAN+rVV10": -0.81, "optB88-vdW": -0.52, "RPBE": 0.23}}, "top_above_the_products_eV": {"covered": {"rev-vdW-DF2": 0.97, "r²SCAN+rVV10": 1.01, "optB88-vdW": 0.94, "RPBE": 0.93, "range": "0.08 eV, 8% of their mean size (0.07 eV without RPBE)"}, "clean": {"rev-vdW-DF2": 0.85, "r²SCAN+rVV10": 0.91, "optB88-vdW": 0.9, "RPBE": 0.89}}, "reaction_energy_eV": {"covered": {"rev-vdW-DF2": -0.29, "r²SCAN+rVV10": -0.4, "optB88-vdW": -0.14, "RPBE": -0.17, "range": "0.26 eV, 104% of their mean size (0.26 eV without RPBE)", "signs": "agree"}, "clean": {"rev-vdW-DF2": -0.44, "r²SCAN+rVV10": -0.52, "optB88-vdW": -0.37, "RPBE": -0.26}}, "rise_of_the_top_from_the_clean_face_eV": {"rev-vdW-DF2": 0.48, "r²SCAN+rVV10": 0.48, "optB88-vdW": 0.46, "RPBE": 0.38, "range": "0.10 eV, 22% of their mean size (0.02 eV without RPBE)", "signs": "agree"}, "rates": {"about": "By transition-state theory, at kT/h over the highest in free energy of the top and the two sides, with no tunnelling, diffusion or count of equivalent paths. Where two fragments meet, a constant is per site, and is to be multiplied by both coverages. The adsorbate's atoms vibrate harmonically on a rigid slab, with imaginary modes and those under 50 cm⁻¹ raised to that, which understates the entropy of what is loosely bound. They leave out the layer's own vibrations and the entropy of its arrangements.", "°C": [200, 300, 400], "forward": {"rev-vdW-DF2_zero_point_change_to_the_top_eV": -0.16, "rev-vdW-DF2_prefactor_over_the_top_at_300_°C_per_s": "3.8e+11", "log10_rate_constant_per_s": {"rev-vdW-DF2": [6.0, 7.0, 7.7], "r²SCAN+rVV10": [6.9, 7.7, 8.3], "optB88-vdW": [4.7, 5.9, 6.8], "RPBE": [5.3, 6.4, 7.2], "range": [2.2, 1.8, 1.5], "range_without_RPBE": [2.2, 1.8, 1.5]}}, "backward": {"rev-vdW-DF2_zero_point_change_to_the_top_eV": 0.04, "rev-vdW-DF2_prefactor_over_the_top_at_300_°C_per_s": "1.9e+12", "log10_rate_constant_per_s": {"rev-vdW-DF2": [1.5, 3.4, 4.7], "r²SCAN+rVV10": [1.1, 3.1, 4.4], "optB88-vdW": [1.8, 3.6, 4.9], "RPBE": [2.0, 3.8, 5.1], "range": [0.9, 0.7, 0.7], "range_without_RPBE": [0.7, 0.5, 0.5]}}, "from_the_gas": {"about": "Of an ideal gas that is trapped at every collision, and then either leaves or takes this step, on 15 sites a nm². It assumes a free way to where the path begins, which may be a ready hole in the layer, so the real chance may be orders of magnitude lower.", "collisions_per_site_and_s_at_10_Pa": [14000.0, 13000.0, 12000.0], "log10_chance_per_collision_if_the_way_in_is_free": {"rev-vdW-DF2": [-1.8, -2.2, -2.5], "r²SCAN+rVV10": [-0.2, -0.7, -1.1], "optB88-vdW": [-2.6, -2.9, -3.0], "RPBE": [-9.7, -8.7, -8.0], "range": [9.5, 8.0, 6.9], "range_without_RPBE": [2.4, 2.2, 1.9]}}}, "in_rev-vdW-DF2": {"apart": {"CH3OH*": "O to 1 Ru", "CH2OH*": "C to 2 Ru; H to 1 Ru", "H*": "H to 3 Ru"}, "along_the_path": {"before": {"eV_against_the_top_on_the_structures_mesh": -0.38, "parting_C1–H4_Å": 1.11, "bonded": "O to 1 Ru"}, "top": {"eV_against_the_top_on_the_structures_mesh": 0.0, "parting_C1–H4_Å": 1.44, "bonded": "C to 1 Ru; H to 1 Ru; O to 1 Ru"}, "after": {"eV_against_the_top_on_the_structures_mesh": -0.66, "parting_C1–H4_Å": 2.82, "bonded": "C to 1 Ru; H to 1 Ru; O to 1 Ru"}}, "at_the_top": {"bonds_to_the_slab_Å": {"C1–Ru(s)": [2.25], "H4–Ru(s)": [1.77], "O5–Ru(s)": [2.29]}, "own_bonds_Å": {"C1–H2": 1.1, "C1–H3": 1.1, "C1–O5": 1.44, "O5–H6": 1.01}, "bader_charge_e": -0.17, "bader_charges_e": {"C1": 0.28, "H2": 0.06, "H3": 0.04, "H4": -0.02, "O5": -1.06, "H6": 0.53}, "work_function_eV": {"the_layer_alone": 3.99, "with_it": 3.77}, "wavenumbers_cm-1": "856i 129 142 227 269 387 632 705 788 915 1054 1151 1293 1367 1546 2914 2978 3019", "to_the_nearest_spectators_Å": ["O5–H(l) 2.64", "H3–H(l) 3.23", "H6–H(l) 3.26"], "structure_Å": "C1 0.00 0.00 1.67; H2 0.89 0.27 2.26; H3 -0.54 -0.83 2.16; H4 -0.14 -0.68 0.41; O5 -0.83 1.17 1.58; H6 -1.64 0.92 1.04; Ru(s) 1.39 0.03 -0.10; Ru(s) 0.09 2.38 -0.13; H(l) -1.10 3.67 2.38; H(l) -0.31 -3.99 1.58; H(l) -4.62 0.95 2.38"}}, "notes": ["Some of the clean face's values are from a cell of another width."], "doubts": ["The barrier to getting through the layer from the gas has no estimate here, and may be what limits this step."], "run_times": ["a search for a fragment's layers with the learned potential PET-MAD (200 atoms): 5,025 s on 16 vCPUs (AMD EPYC).", "anneals by molecular dynamics, and relaxations with a learned potential, and not DFT (130 atoms): 131 s on one shared H100.", "relaxations with a learned potential, and not DFT (130 atoms): 1 s on one shared H100.", "rev-vdW-DF2 relaxation of a slab in our DFT code, 4 runs (130 atoms): 871 to 1,435 s each on 16 vCPUs (AMD EPYC).", "rev-vdW-DF2 single point on a slab in our DFT code, with a search for lower electronic states, 3 runs (130 to 136 atoms): 138 to 840 s each on 16 vCPUs (AMD EPYC, Intel Xeon).", "a search for a fragment's poses with the learned potential PET-MAD (106 atoms): 294 s on 16 vCPUs (Intel Xeon).", "a search for a step's saddles with the learned potential PET-MAD, 2 runs (106 to 136 atoms): 728 to 1,762 s each on 16 vCPUs (AMD EPYC, Intel Xeon).", "a search for a fragment's poses among spectators with the learned potential PET-MAD (136 atoms): 1,148 s on 16 vCPUs (Intel Xeon).", "rev-vdW-DF2 search for a saddle and its ends in our DFT code, with the learned potential PET-MAD choosing the steps (136 atoms): 2,534 s on 16 vCPUs (AMD EPYC).", "r²SCAN+rVV10 single point on a slab in our DFT code, with a search for lower electronic states, 2 runs (130 to 136 atoms): 363 to 668 s each on 16 vCPUs (AMD EPYC, Intel Xeon).", "optB88-vdW single point on a slab in our DFT code, with a search for lower electronic states, 2 runs (130 to 136 atoms): 110 to 223 s each on 16 vCPUs (AMD EPYC, Intel Xeon).", "RPBE single point on a slab in our DFT code, with a search for lower electronic states, 2 runs (130 to 136 atoms): 84 to 96 s each on 16 vCPUs (AMD EPYC, Intel Xeon).", "rev-vdW-DF2 force constants of an adsorbate by finite differences in our DFT code (136 atoms): 1,339 s on 16 vCPUs (AMD EPYC)."]}